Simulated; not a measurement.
{"step": "AlI3* → AlI2* + I*", "face": "θ-CuAl₂(001)", "about": "Part of a network of reactions for the thermal atomic layer deposition of CuAl2 on itself. The slab was cut from the crystal at rev-vdW-DF2's lattice (a = 6.044, c = 4.870 Å), and is 7.1 Å thick, with its lowest 55% of atoms held and Al outermost. In rev-vdW-DF2 it had the lowest surface energy of 29 endings of 9 low-index faces that aren't polar, each in its smallest cell, at chemical potentials midway between those of the film's equilibria with its two neighbouring solids. In rev-vdW-DF2's tests of this slab with Cl, CO and an adatom, a finer k-mesh than the energies' moved an energy of adsorption by up to 0.07 eV (5.8%), a wider cell (where the site was the same) by 0.02 eV (1.8%), and more held layers by 0.10 eV (8.0%), where the percentages are of those energies' mean size. The film is taken to be this form of the crystal, though it may grow in another, or be amorphous.", "method": "Plane-wave PAW DFT in our DFT code. rev-vdW-DF2 made the structures and vibrations, from starts that learned potentials proposed, and r²SCAN+rVV10, optB88-vdW and RPBE are single points on those structures. optB88-vdW is close kin to rev-vdW-DF2, so their agreement shows little, and RPBE has no dispersion, so it binds large fragments too weakly. A star marks what is adsorbed. Each fragment is alone in its cell on a clean face, where a film that grows is crowded and rough. Energies are electronic, with no zero-point energy unless they say so. The slab is Al64Cu24, with its lowest 48 atoms held, in a cell of 1.46 nm² by 25 Å, with a dipole correction. Its k-mesh is 3×3 for structures and 3×3 for energies, which are extrapolated from a Gaussian smearing of 0.2 eV. Each energy had a search for lower electronic states. rev-vdW-DF2's also tested for a magnet, and the other methods have spin only where it found one. Wavenumbers are with the slab held still, so by the reduced mass the stretch of a bond to one of its atoms is too low, by up to about half where that atom is much the lighter. Reactants and products are each at their lowest found, and apart, from runs that aren't among those timed here. For a metal complex that any cycle doses, a whole silane, H2, O2, O3 and N2O, that is only among the forms in which it lands from the gas. Free molecules and solids were relaxed in rev-vdW-DF2 too, in cells and meshes of their own, and each method has one cutoff for them and the slab. Atoms count as bonded within 1.22 times the sum of their covalent radii plus 0.1 Å, and hollows of different stacking aren't told apart.", "search": "The learned potential PET-MAD began 18 scans and 40 guesses with the bonds half made, and refined the lowest, which it also tried at 24 other places. Another learned potential climbed from 32 copies of the lowest tops. DFT tried 4 of the lowest paths, and a lower one may exist. Moves between sites and conformers are taken to be faster than the step. One calculator jumped between all these structures, which is the likely cause of any warning on its trajectory's energy.", "known_errors": ["Against 15 barriers of small molecules on Ru, Rh, Ir and NiAl, derived from measurements (three are those of functionals that match molecular beams, one of them RPBE), the mean absolute error was 0.41 eV (46% of the mean size) in rev-vdW-DF2, 0.50 (55%) in r²SCAN+rVV10, 0.35 (39%) in optB88-vdW and 0.16 (18%) in RPBE. On average rev-vdW-DF2 put the 7 from the gas 0.56 eV (77%) too low, the 5 splittings on the surface 0.29 eV (31%) too low and the 3 recombinations 0.28 eV (22%) too high. In rev-vdW-DF2, 29 differences between them of over 0.2 eV (0.87 on average) were 58% off, and 86% had the right sign. So rev-vdW-DF2 missed our pass mark (0.2 eV and 25%, with differences under 50% off and 85% right in sign). RPBE met it. Trends between faces are barely tested. No measured case had a halogen, a precursor or a large ligand, or was on Mo or a silicide.", "In all 26 whole reactions that were checked against tabulated enthalpies (of metal halides, carbonyls and RuO₄), all four methods put the way from the gaseous precursor to the film too far uphill, by a mean 1.6 to 1.9 eV a molecule (47% to 57% of the mean size). Their spread doesn't show this error, and how it's shared among the steps is unknown.", "A random 162 steps were searched again on PET-MAD alone, about three times as hard and from another seed. In rev-vdW-DF2 its top was over 0.1 eV lower (about 14% of a typical barrier) in 24, and that much higher in 11. Only 10 of the lower ones were converged saddles that lead to the products, and those were at most 0.5 eV lower.", "As a test of the program alone, VASP made r²SCAN+rVV10 single points on the same structures for 1099 steps of smaller fragments without spin. Its barriers differed from our DFT code's by a mean 0.004 eV (0.6% of their mean size), and by at most 0.03."], "outcome": "In DFT a rough band between a minimum of the reactants and one of the products showed no saddle above both, so the top is the highest minimum on it.", "top_above_the_reactants_eV": {"rev-vdW-DF2": 0.1, "r²SCAN+rVV10": 0.19, "optB88-vdW": 0.13, "RPBE": 0.25, "range": "0.15 eV, 90% of their mean size (0.09 eV without RPBE)"}, "top_above_the_free_molecule_eV": {"rev-vdW-DF2": -2.08, "r²SCAN+rVV10": -1.95, "optB88-vdW": -2.14, "RPBE": -1.04, "range": "1.10 eV, 61% of their mean size (0.19 eV without RPBE)", "signs": "agree"}, "reaction_energy_eV": {"rev-vdW-DF2": -0.12, "r²SCAN+rVV10": -0.27, "optB88-vdW": -0.1, "RPBE": -0.01, "range": "0.26 eV, 208% of their mean size (0.17 eV without RPBE)", "signs": "too near zero to tell"}, "rates": {"about": "By transition-state theory, at kT/h over the highest in free energy of the top and the two sides, with no tunnelling, diffusion or count of equivalent paths. Where two fragments meet, a constant is per site, and is to be multiplied by both coverages. The adsorbate's atoms vibrate harmonically on a rigid slab, with imaginary modes and those under 50 cm⁻¹ raised to that, which understates the entropy of what is loosely bound.", "°C": [200, 300, 400], "forward": {"rev-vdW-DF2_zero_point_change_to_the_top_eV": -0.01, "rev-vdW-DF2_prefactor_over_the_top_at_300_°C_per_s": "4.0e+13", "log10_rate_constant_per_s": {"rev-vdW-DF2": [12.6, 12.8, 13.0], "r²SCAN+rVV10": [11.6, 12.1, 12.4], "optB88-vdW": [12.2, 12.5, 12.8], "RPBE": [10.9, 11.5, 11.9], "range": [1.7, 1.3, 1.1], "range_without_RPBE": [1.0, 0.7, 0.6]}}, "backward": {"rev-vdW-DF2_zero_point_change_to_the_top_eV": -0.01, "rev-vdW-DF2_prefactor_over_the_top_at_300_°C_per_s": "2.9e+13", "log10_rate_constant_per_s": {"rev-vdW-DF2": [11.1, 11.6, 12.0], "r²SCAN+rVV10": [8.6, 9.6, 10.2], "optB88-vdW": [11.0, 11.5, 11.9], "RPBE": [10.7, 11.3, 11.7], "range": [2.5, 2.0, 1.8], "range_without_RPBE": [2.5, 2.0, 1.8]}}, "from_the_gas": {"about": "Of an ideal gas that is trapped at every collision, and then either leaves or takes this step, on 15 sites a nm².", "collisions_per_site_and_s_at_10_Pa": [4000.0, 3600.0, 3400.0], "log10_chance_per_collision": {"rev-vdW-DF2": [0.0, 0.0, 0.0], "r²SCAN+rVV10": [0.0, 0.0, 0.0], "optB88-vdW": [0.0, 0.0, 0.0], "RPBE": [0.0, 0.0, 0.0], "range": [0.0, 0.0, 0.0], "range_without_RPBE": [0.0, 0.0, 0.0]}}}, "in_rev-vdW-DF2": {"apart": {"AlI3*": "Al to 1 Al; I to 1 Al (×2)", "AlI2*": "Al to 2 Al; I to 1 Al (×2)", "I*": "I to 2 Al"}, "along_the_path": {"before": {"eV_against_the_top_on_the_structures_mesh": 0.0, "parting_Al1–I3_Å": 3.22, "bonded": "Al to 3 Al; I to 1 Al (×3)"}, "top": {"eV_against_the_top_on_the_structures_mesh": 0.0, "parting_Al1–I3_Å": 3.22, "bonded": "Al to 3 Al; I to 1 Al (×3)"}, "after": {"eV_against_the_top_on_the_structures_mesh": -0.02, "parting_Al1–I3_Å": 3.97, "bonded": "Al to 3 Al; I to 1 Al (×2)"}}, "at_the_top": {"bonds_to_the_slab_Å": {"Al1–Al(s)": [2.56, 2.88, 3.11], "I2–Al(s)": [2.88], "I3–Al(s)": [2.69], "I4–Al(s)": [3.19]}, "own_bonds_Å": {"Al1–I2": 2.76, "Al1–I3": 3.22, "Al1–I4": 2.63}, "bader_charge_e": -1.32, "bader_charges_e": {"Al1": 0.75, "I2": -0.7, "I3": -0.68, "I4": -0.68}, "work_function_eV": {"clean": 4.06, "with_it": 4.51}, "largest_move_of_a_slab_atom_Å": 0.4, "wavenumbers_cm-1": "10 24 27 35 38 52 56 65 98 131 220 310", "structure_Å": "Al1 0.00 0.00 2.25; I2 -0.78 2.54 3.00; I3 -0.47 -3.11 2.96; I4 2.49 -0.10 3.08; Al(s) 1.77 0.44 0.02; Al(s) -1.23 -0.66 0.11; Al(s) -0.16 2.32 0.19; Al(s) -0.20 -3.61 0.33"}}, "notes": ["Another path has a saddle in rev-vdW-DF2, at +0.09 eV from this top."], "run_times": ["a search for a fragment's poses with the learned potential PET-MAD (92 atoms): 682 s on 16 vCPUs (AMD EPYC).", "a search for a step's saddles with the learned potential PET-MAD (92 atoms): 537 s on 16 vCPUs (AMD EPYC).", "rev-vdW-DF2 search for a saddle and its ends in our DFT code, with the learned potential PET-MAD choosing the steps, 2 runs (92 atoms): 750 to 2,033 s each on 16 vCPUs (AMD EPYC).", "rev-vdW-DF2 relaxation of a slab in our DFT code (88 atoms): 45 s on 16 vCPUs (AMD EPYC).", "rev-vdW-DF2 single point on a slab in our DFT code, with a search for lower electronic states, 3 runs (88 to 92 atoms): 29 to 278 s each on 16 vCPUs (AMD EPYC).", "r²SCAN+rVV10 single point on a slab in our DFT code, with a search for lower electronic states, 2 runs (88 to 92 atoms): 112 to 175 s each on 16 vCPUs (AMD EPYC).", "optB88-vdW single point on a slab in our DFT code, with a search for lower electronic states, 2 runs (88 to 92 atoms): 32 to 49 s each on 16 vCPUs (AMD EPYC).", "RPBE single point on a slab in our DFT code, with a search for lower electronic states, 2 runs (88 to 92 atoms): 34 to 41 s each on 16 vCPUs (AMD EPYC).", "searches for saddles and their ends with a learned potential, and not DFT (92 atoms): 5 s on one shared H100.", "rev-vdW-DF2 force constants of an adsorbate by finite differences in our DFT code (92 atoms): 596 s on 16 vCPUs (AMD EPYC)."]}